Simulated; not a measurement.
{"formula": "Mn4O3F5", "space_group": "Imm2", "property": "relaxed structure and formation energy", "method": {"name": "r²SCAN+U (U = 1.7 eV on Mn)", "program": "dft", "known_error": "On oxides and halides with a U in our tests, it missed measured formation enthalpies by 0.03 eV per atom and volumes by 1% on average. Its competing phases and elements may have used any of our builds. Put on one zero, their energies agreed within 0.13 meV per atom in nine of ten, but about one magnetic run in fifty ended in another state."}, "notes": ["A learned potential took the relaxation's first steps, and DFT finished it. No distortion of lower symmetry was looked for, except any that an order of spins or orbitals brings, so the crystal may be unstable against one.", "The hull is built from a list of measured and predicted phases of these elements, in the same method. Most of those were relaxed by a learned potential and then loosely by DFT, which in a few left the potential's cell as it was.", "The energies of the metals with a U, and of O₂, F₂ and Cl₂, each have a shift that is fitted to measured formation enthalpies.", "In our tests on fluorides of Cr and Co, the method favoured the metal's higher valence by about 0.2 eV per metal atom, which bears on the energy above the hull.", "A label such as Mn1 counts that element's sites, in the structure's order.", "The formation energy is relative to Mn's fitted energy, O₂'s fitted energy and F₂'s fitted energy.", "Our list of phases has no other structure of this formula, so none was compared.", "The relaxed crystal is itself among the listed phases, one from the Materials Project.", "r²SCAN+U can choose the wrong magnetic order, or give one to a crystal that really has none."], "caution": "Some of these results are doubtful; see the notes after them.", "values": {"formation_energy_eV_per_atom": -2.489, "energy_above_hull_meV_per_atom": 45, "band_gap_eV": 0.0, "states_at_fermi_level_per_eV_per_atom": 0.07, "unenhanced_sommerfeld_coefficient_mJ_per_K2_per_mol_of_atoms": 0.17, "density_g_per_cm3": 4.35, "volume_Å3_per_atom": 11.53, "magnetic_order": "antiferromagnetic", "kind_of_order_is_decided_in_this_method": false, "net_moment_μB_per_formula_unit": 0.0, "dimensions_of_bonding": 3, "is_polar": true, "nearest_neighbours_Å": {"Mn–O": 1.88, "Mn–F": 2.03}, "neighbours": {"Mn1": "2 O at 1.90 and 1.91 Å and 4 F at 2.04 Å [MnO₂F₄ octahedron, angles 84 to 96°]", "Mn2": "1 O at 1.88 Å and 5 F (1 at 2.03 and 4 at 2.07 Å) [MnOF₅ octahedron, angles 82 to 97°]", "Mn3": "3 O (1 at 1.93, 1 at 1.94 and 1 at 1.96 Å) and 3 F (1 at 2.08 and 2 at 2.19 Å) [MnO₃F₃ octahedron, uneven bonds, angles 75 to 105°]", "O1, O2 and O3": "3 Mn at 1.88 to 1.96 Å", "F1": "3 Mn (1 at 2.03 and 2 at 2.08 Å)", "F2": "3 Mn (1 at 2.04, 1 at 2.07 and 1 at 2.19 Å)"}, "shortest_distances_of_other_pairs_Å": {"Mn–Mn": 2.97}, "lowest_mixture_of_other_formulas": [{"formula": "MnF2", "space_group": "P4_2/mnm", "share_of_atoms": 0.625, "formation_energy_eV_per_atom": -2.953, "structure_is_from": "the Materials Project"}, {"formula": "MnO2", "space_group": "P4_2/mnm", "share_of_atoms": 0.375, "formation_energy_eV_per_atom": -1.836, "structure_is_from": "the Materials Project"}], "energy_above_that_mixture_meV_per_atom": 45}, "structure": {"cell": {"a": 6.144, "b": 7.102, "c": 6.342}, "sites": [["Mn", "2a", 0, 0, 0], ["Mn", "2b", 0, 0.5, 0.4693], ["Mn", "4c", 0.2414, 0, 0.4992], ["O", "2a", 0, 0, 0.3018], ["O", "2a", 0, 0, 0.7007], ["O", "2b", 0, 0.5, 0.1726], ["F", "2b", 0, 0.5, 0.7887], ["F", "8e", 0.2472, 0.1918, 0.9936]], "relaxed_in": "r²SCAN+U (U = 1.7 eV on Mn)", "before_relaxation": {"source": "a calculated one from the Materials Project", "space_group": "Imm2", "cell": {"a": 6.253, "b": 7.229, "c": 6.438}, "sites": [["Mn", "2a", 0, 0, 0], ["Mn", "2b", 0, 0.5, 0.469], ["Mn", "4c", 0.2411, 0, 0.4993], ["O", "2a", 0, 0, 0.3032], ["O", "2a", 0, 0, 0.6991], ["O", "2b", 0, 0.5, 0.1723], ["F", "2b", 0, 0.5, 0.7876], ["F", "8e", 0.2486, 0.1911, 0.9919]]}}, "notes_on_the_results": {"notes": ["The states at the Fermi level are averaged over about 0.1 eV. Its bands overlap so little that this average may be what gives it most of them, so they and the Sommerfeld coefficient are only rough.", "Through its 2 O and 4 F, Mn1 shares edges with 2 Mn, and corners with 8 Mn (Mn–O/F–Mn 130 to 134°). Through its 1 O and 5 F, Mn2 shares edges with 2 Mn, and corners with 8 Mn (Mn–O/F–Mn 125 to 130°). Through its 3 O and 3 F, Mn3 shares edges with 2 Mn, and corners with 8 Mn (Mn–O/F–Mn 125 to 134°).", "The magnetic order is undecided, since the lowest states are too close to rank with confidence.", "Occupations of the d shells' natural orbitals, out of 1 for each spin, with U = 1.7 eV on Mn: Mn1, majority 1.00, 0.99 × 3, 0.53 and minority 0.20, 0.11, 0.08, 0.06, 0.03; Mn2, majority 1.00 × 2, 0.99 × 2, 0.74 and minority 0.14, 0.09, 0.05, 0.04, 0.03; Mn3, majority 1.00 × 2, 0.99, 0.97, 0.60 and minority 0.19, 0.09, 0.07, 0.05, 0.04.", "The electrons with a U may settle in several states, and this is the lowest that a search found in this cell.", "Any gap is under 0.05 eV, as the valence and conduction bands touch or nearly do.", "The crystal comes out as a metal with its U, which suits insulators: a U favours moments, and an order of charges or orbitals that would open a gap can be missed."]}, "run_times": {"relaxation_and_ground_state": ["r²SCAN+U single point, 16 runs (spin-polarised): from 17 s (12 atoms, 4×4×4 k-mesh) to 49 s (24 atoms, 64 k-points, light settings) on 4 vCPUs (Intel Xeon), summing to 8.6 min.", "r²SCAN+U single point, 11 runs (spin-polarised): from 7 s (24 atoms, 64 k-points, light settings) to 2.0 min (12 atoms, 720 k-points) on 16 vCPUs, summing to 7.6 min.", "r²SCAN+U search for the lowest filling of the orbitals, 2 runs (spin-polarised, light settings): 32 s (24 atoms, 8 k-points) and 33 s (12 atoms, 16 k-points) on 4 vCPUs (Intel Xeon).", "r²SCAN+U relaxation, 5 runs (spin-polarised): from 11 s (12 atoms, 5×5×5 k-mesh, 7 steps) to 1.8 min (24 atoms, 360 k-points, 5 steps) on 16 vCPUs, summing to 3.7 min.", "r²SCAN+U single point with band energies, 2 runs (24 atoms, 360 k-points, spin-polarised): 44 s (bands at 22 k-points) and 90 s (bands at 174 k-points) on 16 vCPUs (AMD EPYC).", "Together these used 4.2 vCPU-hours."]}}